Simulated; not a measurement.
{"material": "amorphous Ta₅₂Si₃₃Nb₁₅ oxide", "nominal_atomic_percent": {"Nb": 4.5, "O": 70.01, "Si": 9.9, "Ta": 15.59}, "how_its_cells_were_made": "The learned potential PET-MAD-S 1.6 cooled 6 melts of about 100 atoms (starting temperature 4300 to 4500 K) at 94 to 99 K/ps, with its pressure corrected to DFT's, to 45% of their starting temperature, and then to 300 K in a few ps. VASP, in r²SCAN+rVV10 without spin, then relaxed each glass's atoms and volume at 0 K. Springs kept the hot anions from pairing. So fast a quench leaves more disorder than a real glass has, and the composition may really crystallise or unmix.", "cell": "Number 4 of 6. One cell's values scatter about the glass's.", "atoms_in_the_cell": {"Nb": 5, "O": 70, "Si": 10, "Ta": 15}, "structure": {"method": "A learned potential's quench, last relaxed in r²SCAN+rVV10 by our DFT code.", "cubic_cell_side_angstrom": 11.198, "positions_angstrom": {"Nb": [[6.44, 9.07, 1.64], [8.79, 6.4, 2.02], [10.27, 3.91, 4.1], [6.84, 2.92, 4.56], [2.66, 10.89, 9.25]], "O": [[7.09, 7.32, 1.71], [9.73, 7.98, 1.72], [2.1, 6.51, 9.3], [2.63, 0.77, 7.79], [7.73, 3.0, 7.0], [6.06, 1.44, 5.28], [8.34, 6.52, 4.04], [1.6, 8.79, 1.39], [7.67, 10.74, 5.93], [11.11, 7.69, 8.16], [1.47, 9.39, 9.89], [9.44, 9.9, 7.68], [0.96, 9.7, 6.96], [9.95, 9.29, 10.35], [1.18, 1.55, 5.92], [0.75, 3.11, 3.94], [5.39, 6.95, 8.86], [8.22, 5.65, 7.05], [4.3, 1.46, 1.32], [5.52, 7.17, 5.63], [1.55, 9.99, 3.83], [8.04, 8.17, 6.17], [4.38, 10.88, 10.34], [10.25, 4.67, 5.74], [7.64, 1.57, 9.24], [8.74, 2.8, 4.11], [1.86, 5.61, 6.39], [8.76, 3.88, 9.28], [0.62, 4.48, 0.18], [0.21, 7.06, 10.66], [4.32, 4.88, 2.44], [6.07, 3.78, 8.92], [7.46, 4.86, 2.17], [2.86, 1.63, 3.67], [3.66, 9.52, 8.4], [6.05, 8.99, 3.6], [10.02, 9.65, 5.15], [0.39, 0.19, 8.81], [3.79, 8.15, 10.65], [4.63, 10.09, 5.64], [6.53, 0.36, 0.51], [6.17, 9.85, 8.06], [10.76, 5.19, 8.79], [8.04, 9.93, 1.96], [10.2, 5.18, 2.79], [6.52, 2.91, 0.33], [6.36, 8.94, 10.89], [6.55, 4.69, 5.14], [2.41, 1.39, 10.29], [9.14, 0.3, 0.24], [4.08, 4.86, 7.56], [4.04, 7.46, 3.04], [2.55, 6.29, 1.15], [9.26, 2.86, 0.5], [4.75, 10.06, 1.61], [1.9, 3.44, 7.92], [2.69, 7.98, 5.3], [9.19, 5.65, 0.3], [10.36, 2.53, 7.28], [10.97, 10.53, 2.04], [2.17, 0.13, 1.63], [2.98, 3.43, 5.52], [2.1, 2.78, 1.38], [2.18, 5.81, 3.76], [5.63, 1.4, 7.75], [5.98, 2.86, 2.98], [0.33, 7.29, 5.05], [0.25, 2.71, 9.7], [5.53, 5.36, 11.14], [3.4, 4.16, 10.16]], "Si": [[2.75, 4.33, 6.86], [0.47, 6.52, 9.13], [4.92, 0.13, 0.61], [8.77, 9.59, 6.23], [3.27, 6.09, 2.57], [1.34, 10.12, 2.22], [1.97, 2.39, 4.79], [2.86, 1.53, 2.05], [6.75, 2.48, 8.2], [1.81, 6.59, 5.12]], "Ta": [[5.16, 8.76, 9.4], [9.65, 9.81, 0.95], [1.9, 3.15, 10.71], [0.83, 1.83, 7.84], [9.32, 4.15, 7.52], [5.9, 4.27, 1.48], [7.85, 1.63, 11.08], [7.37, 6.47, 5.58], [2.03, 7.62, 11.09], [5.93, 11.07, 6.6], [4.62, 8.41, 4.63], [10.1, 4.2, 10.69], [4.85, 5.13, 9.33], [10.96, 9.51, 8.75], [0.64, 9.15, 5.28]]}}, "density": {"method": "The volume that VASP's r²SCAN+rVV10 gave after the learned potential's quench.", "known_error": "It was 4% from the measured density (root mean square) in 45 oxide glasses and dense films.", "g_per_cm3": 5.42}, "thermal_conductivity": {"method": "Calculated by the harmonic theory of Allen and Feldman, in r²SCAN+rVV10 without spin, by our plane-wave PAW DFT code. That relaxed the cell's atoms again at its volume, to 0.003 eV/Å, and found its force constants by perturbation theory, at 500 eV and Γ. They were interpolated to 4×4×4 wavevectors, with the long-ranged forces of the Born charges. A mode's diffusivity sums its couplings to the others by the heat flux, and we gave that sum's delta function a Gaussian's standard deviation of 1.2 meV, which is four spacings of the lower half of the modes. The modes have Bose–Einstein statistics, and the structure is frozen at every temperature. Anharmonicity, the long free paths of sound waves, any electrons' heat and a film's interfaces are left out.", "known_error": "It usually reads low, and it failed its check on films. For about 55 bulk oxide glasses at room temperature, it gave a median 0.8 of the measured value, and 0.65 to 1.1 for eight in ten. About a quarter of those were measured as diffusivities, which we multiplied by our own heat capacities. For 19 oxide and nitride films the median was 0.8 too, but that range was 0.5 to 1.6, and it predicted the changes between one laboratory's films no better than assuming none. In–Zn and In–Ga–Zn oxides read 0.45 to 0.75, and no oxide of Hf or Zr could be checked. Other temperatures are nearly unchecked, and the cold values can be much lower still, as Si₃N₄'s was at 100 K.", "cautions": ["Some of these results are doubtful; see the notes after them."], "at_300_k_w_per_m_k": 0.637, "along_x_y_and_z_at_300_k_w_per_m_k": [0.556, 0.736, 0.619], "by_temperature_w_per_m_k": {"100 K": 0.337, "150 K": 0.449, "200 K": 0.529, "250 K": 0.59, "300 K": 0.637, "400 K": 0.703, "500 K": 0.744, "600 K": 0.77}, "notes_on_the_results": {"cautions": ["In this cell, some interpolated modes away from Γ are imaginary, and are left out."]}}, "dielectric_response": {"method": "Perturbation theory in r²SCAN+rVV10 by our DFT code, on a shifted 2×2×2 mesh, with the ions' part from the harmonic modes at Γ. One soft mode can dominate that part in a cell.", "known_error": "These weren't themselves checked against measurements. In 356 oxide cells both constants were a median 2% above those of a method in VASP, whose static constant erred by about 25% against measured oxides. That one was 1.6 to 1.8 times too high for five of nine films with much La or Zr, and only 0.4 to 0.6 of the four highest measured constants, those of Nb₂O₅, SrTa₂O₆, LaLuO₃ and a bismuth borate.", "electronic_dielectric_constant": 3.67, "static_dielectric_constant": 15.2, "mean_born_charges_e": {"Nb": 5.83, "O": -2.25, "Si": 3.78, "Ta": 6.05}}, "run_times": ["r²SCAN+rVV10 relaxation, perturbation theory with a field and Allen–Feldman sums in our DFT code (100 atoms): 556 s on 16 vCPUs (AMD EPYC)."]}